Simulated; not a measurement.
{"formula": "RbCdSnBr5", "space_group": "C2/c", "property": "Mössbauer parameters", "of": {"nucleus": "119Sn"}, "method": {"name": "r²SCAN+rVV10", "program": "dft", "known_error": "In our tests its isomer shifts missed 27 measured ones by 0.12 mm/s on average, and its splittings were typically a quarter off, and too large for tin(II)."}, "notes": ["The parameters are for atoms at rest. Velocities are for the γ ray of 23.87 keV. The splitting has the sign of eQVzz, for the excited level's tabulated quadrupole moment Q of −132 mb (Stone, IAEA, INDC(NDS)-0833, 2021).", "The isomer shift is against CaSnO₃ or SnO₂, from the density at the nucleus by a straight line that is fitted to the measured shifts of 27 sites. How well it ranks similar crystals hasn't been tested.", "Spin–orbit coupling is left out, which can move the gradients at and beside Sn. In our tests it moved some heavy elements' by next to nothing, and Bi's in Bi₂Se₃ by over half.", "The remaining notes are on the crystal's structure and ground state.", "The gap of a halide in r²SCAN+rVV10 is typically 25 to 35% too narrow, by our tests."], "values": {"sites": {"Sn": {"isomer_shift_mm_per_s": 4.22, "quadrupole_splitting_mm_per_s": 0.72, "Vzz_1e21_V_per_m2": -8.7, "asymmetry": 0.08, "Vzz_axis": "towards a neighbouring Br"}}}, "structure": {"cell": {"a": 9.521, "b": 12.897, "c": 10.382, "beta": 112.81}, "sites": [["Rb", "4e", 0, 0.3539, 0.25], ["Cd", "4e", 0, 0.6834, 0.25], ["Sn", "4a", 0, 0, 0], ["Br", "4e", 0, 0.0934, 0.25], ["Br", "8f", 0.1269, 0.21, 0.6122], ["Br", "8f", 0.18, 0.4333, 0.9559]], "relaxed_in": "r²SCAN+rVV10", "starting_structure": "a calculated one from the Alexandria database"}, "ground_state": {"method": "r²SCAN+rVV10", "program": "dft", "energy_above_hull_meV_per_atom": 77, "magnetic_order": "none"}, "notes_on_the_results": {"notes": ["By Löwdin's projections, Sn's valence shell holds 1.96 s and 1.43 p electrons, of which the p orbital along the axis of Vzz holds 0.52 electrons, and the two across it 0.46 each on average. These counts move charge from anions to cations, so they compare only between sites with like neighbours, and to about 0.03 electron. In our tests an imbalance of under 0.2 electron followed the gradient poorly. In a few test crystals an s electron was worth about +3.6 mm/s of shift, and a p electron −0.4."]}, "run_times": {"this_property": ["r²SCAN+rVV10 single point with electric field gradients (16 atoms, 84 k-points): 20 s on 16 vCPUs (Intel Xeon).", "r²SCAN+rVV10 single point (16 atoms, 84 k-points): 25 s on 16 vCPUs (Intel Xeon).", "Together these used 12 vCPU-minutes."]}}